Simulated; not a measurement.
{"formula": "Li3Tl3MnCl8", "space_group": "R-3m", "property": "magnetic ground state among collinear orders", "method": {"name": "r²SCAN+U+rVV10 (U = 1.7 eV on Mn)", "program": "dft", "known_error": "On oxides and halides with a U in our tests, it told rightly whether a magnet has a net moment or is an antiferromagnet in 158 of 184, missed measured ordered moments by 0.3 μB on average, and gave an order to 10 of 11 that really have none. Its competing phases and elements may have used any of our builds. Put on one zero, their energies agreed within 0.13 meV per atom in nine of ten, but about one magnetic run in fifty ended in another state."}, "notes": ["The moments are spins alone, and a site's is that within a sphere whose radius is about 0.4 of its atom's shortest bond.", "The values with spin–orbit coupling rest on a further run, with no atom moved and the spins started along c. All the others leave it out.", "In our tests on five chlorides and bromides, the gap in r²SCAN with a U was up to 1.5 eV too narrow.", "With spin–orbit coupling a gap in r²SCAN+U+rVV10 is usually too narrow, so it needn't be nearer the real one than the gap without.", "The nearest spins form triangles, whose three spins can't all be opposed. So a non-collinear order, which this search leaves out, may be lower."], "caution": "Some of these results are doubtful; see the notes after them.", "values": {"magnetic_order": "antiferromagnetic", "kind_of_order_is_decided_in_this_method": true, "net_moment_μB_per_formula_unit": 0.0, "site_moments_μB": {"Mn": [4.51, -4.51]}, "with_spin_orbit": {"sizes_of_spin_moments_μB": {"Mn": 4.51}}, "without_it_on_the_same_k_points": {"sizes_of_spin_moments_μB": {"Mn": 4.51}}, "list_of_orders": [{"order": "the ground state's order (spins opposed in 2/3 of the Mn–Mn pairs at 7.52 Å and 2/3 at 8.54 Å)", "energy_meV_per_magnetic_atom": -0.6}, {"order": "spins opposed in 2/3 of the Mn–Mn pairs at 7.52 Å and 1/3 at 8.54 Å", "energy_meV_per_magnetic_atom": -0.6}, {"order": "spins opposed in none of the Mn–Mn pairs at 7.52 Å and all at 8.54 Å", "energy_meV_per_magnetic_atom": -0.1}, {"order": "parallel spins", "energy_meV_per_magnetic_atom": 0}]}, "structure": {"cell": {"a": 7.52, "c": 22.056}, "sites": [["Li", "9d", 0.5, 0, 0.5], ["Tl", "9e", 0.5, 0, 0], ["Mn", "3b", 0, 0, 0.5], ["Cl", "6c", 0, 0, 0.2294], ["Cl", "18h", 0.1647, 0.8353, 0.5632]], "relaxed_in": "r²SCAN+U+rVV10 (U = 1.7 eV on Mn)", "starting_structure": "a calculated one from the Alexandria database"}, "ground_state": {"method": "r²SCAN+U+rVV10", "program": "dft", "energy_above_hull_meV_per_atom": 52}, "notes_on_the_results": {"notes": ["By their coarse meshes of k-points, the list's energies can be several meV off.", "Spins are opposed in 2/3 of the Mn–Mn pairs at 7.52 Å and in 2/3 at 8.54 Å. The spins form alternating (012) layers, 5.6 Å apart. With its spins parallel, the net moment is 5.00 μB per formula unit, which counts the spin outside the spheres too. The spins lie 7.5 Å or more apart and hardly couple, so they would be paramagnetic at all but the lowest temperatures.", "This is the lowest state found from four collinear starts. The list's distances and energies, per Mn, are from rougher runs with fewer k-points, on the structure relaxed from parallel spins. With the full k-points, and relaxed only where that promised a gain, this state lies 0.6 meV per Mn below parallel spins. Relaxing this order promised next to no gain, so its structure is the one to which the parallel start relaxed."]}}